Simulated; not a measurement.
{"formula": "Cs2PdC2", "space_group": "P-3m1", "property": "elastic stiffness", "method": {"name": "r²SCAN, from the stresses under strains of about 1% with the atoms relaxed, at 0 K", "program": "dft", "known_error": "In our tests of r²SCAN on semiconductors and insulators without moments, the bulk modulus was typically 6% from the measured one (167 crystals), and the shear modulus 4%, mostly too high (57)."}, "notes": ["The constants are the independent ones, in Voigt's notation, with x along a and y in the plane of a and b.", "The first three moduli are a polycrystal's, as Hill's means of Reuss's and Voigt's bounds, and they give the sound speeds and the Debye temperature. The hydrostatic bulk modulus is a single crystal's, in the limit of zero pressure. The minimum conductivity is Cahill's estimate of what vibrations alone would carry in the same solid fully disordered, at high temperature, and isn't the crystal's.", "An elastically stable crystal can still have unstable vibrations.", "The remaining notes are on the crystal's structure and ground state.", "In an intermetallic compound, boride, carbide or silicide of a transition metal, the gap in r²SCAN can be too wide as well as too narrow."], "caution": "Some of these results are doubtful; see the notes after them.", "structure": {"cell": {"a": 5.678, "c": 5.279}, "sites": [["Cs", "2d", "1/3", "2/3", 0.2758], ["Pd", "1a", 0, 0, 0], ["C", "2c", 0, 0, 0.3804]], "relaxed_in": "r²SCAN", "starting_structure": "a measured one from the Crystallography Open Database"}, "values": {"bulk_modulus_GPa": 31.7, "shear_modulus_GPa": 12.3, "young_modulus_GPa": 32.7, "poisson_ratio": 0.33, "elastically_stable": true, "elastic_constants_GPa": {"C11": 33.5, "C12": 17.9, "C13": 9.8, "C33": 208, "C44": 4.1, "C14": -2.1}, "density_g_per_cm3": 4.46, "hydrostatic_bulk_modulus_GPa": 24.5, "bulk_modulus_bounds_GPa": [24.5, 38.8], "shear_modulus_bounds_GPa": [5.6, 19.0], "universal_anisotropy_index": 12, "bulk_over_shear_modulus": 2.57, "young_moduli_along_x_y_z_GPa": [21.2, 21.2, 204], "linear_compressibilities_along_x_y_z_per_TPa": [18.9, 18.9, 3.03], "longitudinal_sound_speed_km_per_s": 3.28, "transverse_sound_speed_km_per_s": 1.66, "mean_sound_speed_km_per_s": 1.86, "debye_temperature_K": 179, "minimum_lattice_thermal_conductivity_W_per_m_K": 0.39}, "ground_state": {"method": "r²SCAN", "program": "dft", "energy_above_hull_meV_per_atom": 0, "magnetic_order": "none"}, "notes_on_the_results": {"notes": ["The crystal is so anisotropic that its polycrystal's moduli are only a rough guide."]}, "run_times": {"this_property": ["r²SCAN relaxation in a fixed cell for the elastic constants, 4 runs (5 atoms, 150 k-points): from 15 s to 20 s (both of those: 5 steps) on 4 vCPUs (AMD EPYC), summing to 67 s."]}}